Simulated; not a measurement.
{"formula": "Rb2SrCaF6", "space_group": "P2_1/c", "property": "effective masses", "method": {"name": "r²SCAN without spin–orbit coupling or phonons, as the bare bands' conductivity masses, averaged over each edge's carriers at 300 K", "program": "The DFT code and BoltzTraP2 26.3.1", "known_error": "We have no test on bands as narrow as its holes', whose masses depend strongly on the functional, and whose real carriers often hop as small polarons, while in our tests the electrons' masses of 12 semiconductors were 8% off HSE06's."}, "notes": ["A carrier's mass is the harmonic mean over directions.", "The distance to the next band is the least at one k-point, among the states within 0.1 eV of the edge.", "Coordinates of k are in the reciprocal axes of the conventional cell.", "The remaining notes are on the crystal's structure and ground state.", "The gap of a halide in r²SCAN is typically 25 to 35% too narrow, by our tests."], "structure": {"cell": {"a": 6.411, "b": 6.457, "c": 11.106, "beta": 125.1}, "sites": [["Rb", "4e", 0.2577, 0.0316, 0.7504], ["Sr", "2a", 0, 0, 0], ["Ca", "2d", 0.5, 0, 0.5], ["F", "4e", 0.1888, 0.02, 0.2582], ["F", "4e", 0.2593, 0.7075, 0.0363], ["F", "4e", 0.3314, 0.2226, 0.0375]], "relaxed_in": "r²SCAN", "starting_structure": "a calculated one from the Alexandria database"}, "values": {"electron_mass_mₑ": 0.52, "electron_masses_by_direction_mₑ": {"at 9° from a": 0.53, "across that direction": 0.52}, "electron_density_of_states_mass_mₑ": 0.52, "effective_density_of_conduction_states_at_300_K_per_cm3": 9.4e+18, "conduction_bottom_at": "Γ", "distance_to_the_next_conduction_band_eV": 1.68, "hole_mass_mₑ": 18, "hole_masses_by_direction_mₑ": {"at 2° from the normal to the ab plane": 16, "along b": 18, "at 2° from a": 19}, "hole_density_of_states_mass_mₑ": 29, "effective_density_of_valence_states_at_300_K_per_cm3": 4e+21, "valence_top_at": "near k = (0.5, 0.43, −0.33)", "distance_to_the_next_valence_band_eV": 0.0}, "ground_state": {"method": "r²SCAN", "program": "dft", "energy_above_hull_meV_per_atom": 24, "magnetic_order": "none"}, "notes_on_the_results": {"notes": ["Two bands meet at the valence top, to within 5 meV."]}, "run_times": {"this_property": ["r²SCAN single point with band energies, 5 runs (20 atoms, 24 k-points): from 7 s (bands at 48 k-points) to 25 s (bands at 259 k-points) on 16 vCPUs, summing to 92 s.", "r²SCAN single point with band energies (20 atoms, 24 k-points, bands at 1 k-point): 12 s on 4 vCPUs (Intel Xeon).", "BoltzTraP2, band interpolation and Boltzmann transport (20 atoms, 23 bands, 561 irreducible k-points): 7 s on 4 vCPUs (AMD EPYC).", "Together these used 26 vCPU-minutes."]}}